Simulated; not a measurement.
{"formula": "Sc4RhAl12", "space_group": "Im-3m", "property": "relaxed structure and formation energy", "method": {"name": "r²SCAN", "program": "dft", "known_error": "On alloys and other crystals with few anions or none in our tests, it missed measured formation enthalpies by 0.05 eV per atom and volumes by 1.5% on average. Its competing phases and elements may have used any of our builds. Put on one zero, their energies agreed within 0.13 meV per atom in nine of ten, but about one magnetic run in fifty ended in another state."}, "notes": ["A learned potential took the relaxation's first steps, and DFT finished it. No distortion of lower symmetry was looked for, except any that an order of spins or orbitals brings, so the crystal may be unstable against one.", "The hull is built from a list of measured and predicted phases of these elements, in the same method. Most of those were relaxed by a learned potential and then loosely by DFT, which in a few left the potential's cell as it was.", "In our tests the cohesive energies of 22 transition metals missed by 0.4 eV per atom on average, and a compound carries its elements' errors in proportion.", "The states at the Fermi level are averaged over about 0.1 eV.", "A label such as Al1 counts that element's sites, in the structure's order.", "The formation energy is relative to hcp Sc (ferromagnetic in r²SCAN, unlike the real metal; the moments lower that metal by about 40 meV per Sc atom), fcc Rh and fcc Al.", "Our list of phases has no other structure of this formula, so none was compared."], "values": {"formation_energy_eV_per_atom": -0.55, "energy_above_hull_meV_per_atom": 44, "cohesive_energy_eV_per_atom": 4.35, "band_gap_eV": 0.0, "states_at_fermi_level_per_eV_per_atom": 0.31, "unenhanced_sommerfeld_coefficient_mJ_per_K2_per_mol_of_atoms": 0.74, "density_g_per_cm3": 3.45, "volume_Å3_per_atom": 17.17, "magnetic_order": "none", "dimensions_of_bonding": 3, "is_polar": false, "nearest_neighbours_Å": {"Rh–Al": 2.39, "Al–Al": 2.75, "Sc–Al": 2.95}, "neighbours": {"Sc": "12 Al (6 at 2.95 and 6 at 2.97 Å) [cuboctahedron]", "Rh": "6 Al at 2.39 Å [octahedron]", "Al1": "8 Al (4 at 2.75 and 4 at 2.95 Å) and 4 Sc at 2.95 Å [cuboctahedron]", "Al2": "1 Rh at 2.39 Å, 4 Al at 2.75 Å and 4 Sc at 2.97 Å"}, "shortest_distances_of_other_pairs_Å": {"Sc–Rh": 3.62}, "lowest_mixture_of_other_formulas": [{"formula": "ScAl3", "space_group": "Pm-3m", "share_of_atoms": 0.549, "formation_energy_eV_per_atom": -0.481, "structure_is_from": "the Materials Project"}, {"formula": "Sc2Rh3Al9", "space_group": "C2/c", "share_of_atoms": 0.275, "formation_energy_eV_per_atom": -0.859, "structure_is_from": "Alexandria"}, {"formula": "ScAl2", "space_group": "Fd-3m", "share_of_atoms": 0.176, "formation_energy_eV_per_atom": -0.53, "structure_is_from": "the Materials Project"}], "energy_above_that_mixture_meV_per_atom": 44}, "structure": {"cell": {"a": 8.357}, "sites": [["Sc", "8c", 0.25, 0.25, 0.25], ["Rh", "2a", 0, 0, 0], ["Al", "12d", 0.25, 0, 0.5], ["Al", "12e", 0.2863, 0, 0]], "relaxed_in": "r²SCAN", "before_relaxation": {"source": "a calculated one from the Alexandria database", "space_group": "Im-3m", "cell": {"a": 8.398}, "sites": [["Sc", "8c", 0.25, 0.25, 0.25], ["Rh", "2a", 0, 0, 0], ["Al", "12d", 0.25, 0, 0.5], ["Al", "12e", 0.2869, 0, 0]]}}, "notes_on_the_results": {"notes": ["No moments survive from a start with parallel spins."]}, "run_times": {"relaxation_and_ground_state": ["The learned potential PET-MAD, first guess at the structure, which DFT may not use (17 atoms): 12 s on 4 vCPUs (Intel Xeon).", "r²SCAN single point, 4 runs (17 atoms): from 7 s (5×5×5 k-mesh, spin-polarised, light settings) to 11 s (7×7×7 k-mesh) on 4 vCPUs (AMD EPYC), summing to 36 s.", "r²SCAN relaxation (17 atoms, 5×5×5 k-mesh, 5 steps): 6 s on 16 vCPUs (AMD EPYC).", "r²SCAN single point with band energies (17 atoms, 6×6×6 k-mesh, bands at 47 k-points): 8 s on 16 vCPUs (AMD EPYC).", "Together these used 6.9 vCPU-minutes."]}}